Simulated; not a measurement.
{"formula": "Ce2Ge3O9", "space_group": "P-1", "property": "magnetic ground state among collinear orders", "method": {"name": "r²SCAN+U (U = 1 eV on Ce)", "program": "dft", "known_error": "On oxides and halides of Ce and uranium we have tested it on only two measured magnets, which are too few to give its error."}, "notes": ["The moments are spins alone, and a site's is that within a sphere whose radius is about 0.4 of its atom's shortest bond.", "A label such as Ce1 counts that element's sites, in the structure's order.", "This is the lowest state found from 35 collinear starts.", "The electrons with a U may settle in several states, and this is the lowest that a search found in this cell. The moment on Ce is the spin alone, without the orbital moment, which opposes the spin and is usually larger.", "In our tests on UO₂, CeO₂ and CeF₃, the gap in r²SCAN+U was about 1 to 3 eV too narrow (against the measured gaps in Chen and Kaltsoyannis, J. Phys. Chem. C 126, 11426, 2022; Lukens et al., Chemical Science, 2023; and Itoh et al., Journal of Luminescence, 2009)."], "caution": "Some of these results are doubtful; see the notes after them.", "values": {"magnetic_order": "ferromagnetic", "kind_of_order_is_decided_in_this_method": false, "net_moment_μB_per_formula_unit": 2.0, "magnetisation_T": 0.13, "site_moments_μB": {"Ce1": 0.94, "Ce2": 0.94}}, "structure": {"cell": {"a": 5.719, "b": 7.712, "c": 8.765, "alpha": 107.81, "beta": 108.37, "gamma": 91.3}, "sites": [["Ce", "2i", 0.1336, 0.1984, 0.2173], ["Ce", "2i", 0.1869, 0.8156, 0.4147], ["Ge", "2i", 0.2384, 0.5141, 0.0028], ["Ge", "2i", 0.3366, 0.4878, 0.66], ["Ge", "2i", 0.4284, 0.0746, 0.8539], ["O", "2i", 0.0092, 0.6752, 0.0458], ["O", "2i", 0.1232, 0.0127, 0.6966], ["O", "2i", 0.1325, 0.5197, 0.7795], ["O", "2i", 0.1722, 0.291, 0.4999], ["O", "2i", 0.2906, 0.9923, 0.9982], ["O", "2i", 0.3533, 0.5371, 0.2338], ["O", "2i", 0.4031, 0.683, 0.6183], ["O", "2i", 0.4179, 0.9688, 0.3035], ["O", "2i", 0.4672, 0.3273, 0.954]], "relaxed_in": "r²SCAN+U (U = 1 eV on Ce)", "starting_structure": "a calculated one from the Materials Project"}, "ground_state": {"method": "r²SCAN+U", "program": "dft", "energy_above_hull_meV_per_atom": 0}, "notes_on_the_results": {"notes": ["The lowest orders that were compared lie within 1 meV per magnetic atom of each other, so in this method the crystal would order only below about 10 K, if at all, unless other pairs of spins couple more strongly.", "The magnetic order is undecided, since the lowest states are too close to rank with confidence. One of them has opposed spins and no net moment, and the values are for another."]}}